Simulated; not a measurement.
{"formula": "Y6CoSe5", "space_group": "C2/m", "property": "magnetic ground state among collinear orders", "method": {"name": "r²SCAN", "program": "dft", "known_error": "On metals of V to Ni other than oxides and halides in our tests, it told rightly whether a magnet has a net moment or is an antiferromagnet in 82 of 96, made strong magnets' net moments 14% too large on average, and gave moments to 13 of 22 that have no magnetic order. Its competing phases and elements may have used any of our builds. Put on one zero, their energies agreed within 0.13 meV per atom in nine of ten, but about one magnetic run in fifty ended in another state."}, "notes": ["The moments are spins alone, and a site's is that within a sphere whose radius is about 0.4 of its atom's shortest bond.", "A label such as Y1 counts that element's sites, in the structure's order.", "r²SCAN can give a metal moments that are too large, or that the real one lacks, and can choose the wrong order."], "caution": "Some of these results are doubtful; see the notes after them.", "structure": {"cell": {"a": 7.102, "b": 12.297, "c": 7.065, "beta": 109.34}, "sites": [["Y", "4i", 0.2243, 0, 0.7694], ["Y", "8j", 0.2293, 0.1527, 0.2311], ["Co", "2a", 0, 0, 0], ["Se", "2d", 0, 0.5, 0.5], ["Se", "4g", 0, 0.3347, 0], ["Se", "4h", 0, 0.1758, 0.5]], "relaxed_in": "r²SCAN", "starting_structure": "a calculated one from the Alexandria database"}, "values": {"magnetic_order": "ferrimagnetic", "kind_of_order_is_decided_in_this_method": true, "net_moment_μB_per_formula_unit": 1.0, "magnetisation_T": 0.04, "site_moments_μB": {"Y1": 0.1, "Y2": 0.08, "Co": -0.81}, "spin_polarisation_at_fermi_level_percent": -100, "whole_band_gap_of_the_insulating_spin_eV": 0.39, "list_of_orders": [{"order": "parallel spins on Co", "energy_meV_per_magnetic_atom": 0}, {"order": "spins opposed in half of the Co–Co pairs at 7.07 Å and none at 7.10 Å", "energy_meV_per_magnetic_atom": 25}, {"order": "spins opposed in all of the Co–Co pairs at 7.07 Å and none at 7.10 Å", "energy_meV_per_magnetic_atom": 42}, {"order": "spins opposed in all of the Co–Co pairs at 7.07 Å and 2/3 at 7.10 Å (0.6 μB on Co)", "energy_meV_per_magnetic_atom": 47}]}, "ground_state": {"method": "r²SCAN", "program": "dft", "energy_above_hull_meV_per_atom": 0}, "notes_on_the_results": {"notes": ["By their coarse meshes of k-points, the list's energies can be several meV off.", "The polarisation is averaged over about 0.1 eV, and is negative since it favours the minority spin.", "The largest moments, on Co, are outweighed by an opposed spin that is spread over the other atoms and between them.", "This is the lowest state found from 12 collinear starts. The list's distances and energies, per Co, are from rougher runs with fewer k-points, on the structure relaxed from parallel spins. With the two compared states relaxed and with the full k-points, the best other state of short period whose large spins aren't parallel (spins opposed in all of the pairs at 7.07 Å and none at 7.10 Å) lies 23 meV per Co higher. An order that turns over less often, as with two layers up and two down, or unevenly, as with one spin in four, lies closer to parallel spins, at +20 meV per Co with the full k-points, but isn't counted as the best other state. The list leaves out further states, from +50 up.", "It is a half-metal, with its gap in the majority spin."]}}